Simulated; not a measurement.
{"formula": "Co2ZnC", "space_group": "R-3m", "property": "plasma frequency and Fermi velocity", "method": {"name": "r²SCAN", "program": "The DFT code and BoltzTraP2 26.3.1", "known_error": "In our tests on 28 metals, its plasma frequencies missed the measured ones by 13% in the median and were mostly too high, most of all in the magnets Fe and FeSn, at 1.7 and 2.6 times the measured."}, "notes": ["BoltzTraP2 interpolated the bands from 564 irreducible k-points. The sums over the Fermi surface are at 300 K, without spin–orbit coupling. The plasma frequency is Drude's, unscreened. All electrons are taken to have one mean free path λ, which isn't calculated. Correlations that make electrons heavier are left out.", "The remaining notes are on the crystal's structure and ground state.", "r²SCAN puts the magnetic metals Cr, Fe and Co too low in energy beside many of their compounds, so one that has been made can seem unstable, most of all where that element is among its competing phases."], "values": {"plasma_frequency_eV": 2.82, "rms_fermi_velocity_1e5_m_per_s": 2.95, "resistivity_times_mean_free_path_1e-16_ohm_m2": 19.0, "lowest_plasma_frequency_eV": 2.08, "highest_plasma_frequency_eV": 3.12, "resistivity_times_mean_free_path_along_best_axis_1e-16_ohm_m2": 15.2, "resistivity_times_mean_free_path_along_worst_axis_1e-16_ohm_m2": 38.4}, "structure": {"cell": {"a": 2.804, "c": 17.908}, "sites": [["Co", "6c", 0, 0, 0.2207], ["Zn", "3a", 0, 0, 0], ["C", "3b", 0, 0, 0.5]], "relaxed_in": "r²SCAN", "starting_structure": "a calculated one from the Alexandria database"}, "ground_state": {"method": "r²SCAN", "program": "dft", "energy_above_hull_meV_per_atom": 194, "magnetic_order": "none"}, "notes_on_the_results": {"notes": ["The plasma frequency is 3.12 eV in the ab plane and 2.08 along c, with a root mean square of 2.82. On their own k-mesh, these sums have 0.36 states per eV and atom at the Fermi level.", "The resistivity times λ is 15.2 × 10⁻¹⁶ Ω m² in the ab plane and 38.4 along c, with a harmonic mean of 19.0."]}, "run_times": {"this_property": ["r²SCAN single point with band energies, 3 runs (4 atoms, 1,323 k-points): from 9 s (bands at 264 k-points) to 12 s (bands at 320 k-points) on 4 vCPUs (AMD EPYC), summing to 32 s.", "BoltzTraP2, band interpolation and Boltzmann transport, 2 runs (4 atoms, 4 bands): 4 s (264 irreducible k-points) and 5 s (564 irreducible k-points) on 4 vCPUs (Intel Xeon).", "Together these used 2.7 vCPU-minutes."]}}